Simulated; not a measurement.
{"formula": "K2TlAsF6", "space_group": "P1", "property": "relaxed structure and formation energy", "method": {"name": "r²SCAN", "program": "our DFT code", "known_error": "On oxides and halides in our tests, it missed measured formation enthalpies by 0.07 eV per atom and volumes by 1% on average. Its competing phases and elements may have used any of our builds. Put on one zero, their energies agreed within 0.13 meV per atom in nine of ten, but about one magnetic run in fifty ended in another state."}, "notes": ["The values with spin–orbit coupling rest on a further run, with no atom moved. All the others leave it out. In our tests on six compounds, our DFT code and VASP differed by 0.01 eV per atom on average in the coupling's effect on the formation energy.", "The hull is built from a list of measured and predicted phases of these elements, in the same method. Most of those were relaxed by a learned potential and then loosely by DFT, which in a few left the potential's cell as it was.", "Without spin–orbit coupling, which lowers free atoms of Tl, Pb, Bi and Po, the cohesive energy is too high.", "A label such as K1 counts that element's sites, in the structure's order.", "The formation energy is relative to bcc K, hcp Tl, black As (not its usual form) and F₂ molecules.", "Without spin–orbit coupling, the gap in r²SCAN of a halide of Tl or Pb is typically about 10% too narrow.", "With spin–orbit coupling a gap in r²SCAN is usually too narrow, so it needn't be nearer the real one than the gap without."], "caution": "Some of these results are doubtful; see the notes after them.", "values": {"formation_energy_eV_per_atom": -2.469, "energy_above_hull_meV_per_atom": 63, "cohesive_energy_eV_per_atom": 3.66, "band_gap_eV": 4.46, "gap_is_direct": false, "least_direct_gap_eV": 4.72, "density_g_per_cm3": 4.11, "volume_Å3_per_atom": 19.05, "magnetic_order": "none", "formation_energy_with_spin_orbit_eV_per_atom": -2.452, "band_gap_with_spin_orbit_eV": 4.29, "least_direct_gap_with_spin_orbit_eV": 4.53, "dimensions_of_bonding": 3, "is_polar": true, "nearest_neighbours_Å": {"As–F": 1.78, "Tl–F": 2.28, "K–F": 2.54}, "neighbours": {"K1 and K2": "6 F at 2.54 to 2.93 Å [more F from 3.46 Å]", "Tl": "5 F (1 at 2.28 and 4 at 2.68 to 2.79 Å)", "As": "5 F at 1.78 to 2.02 Å", "F1, F2, F3 and F4": "1 As at 1.94 to 2.02 Å, 2 K at 2.60 to 2.93 Å and 1 Tl at 2.68 to 2.79 Å", "F5": "1 As at 1.78 Å and 2 K at 2.78 and 2.93 Å", "F6": "1 Tl at 2.28 Å and 2 K at 2.54 and 2.59 Å"}, "shortest_distances_of_other_pairs_Å": {"K–Tl": 3.67}, "lowest_mixture_of_other_formulas": [{"formula": "K2AsF5", "space_group": "Cmcm", "share_of_atoms": 0.8, "formation_energy_eV_per_atom": -2.694, "structure_is_by_analogy": true}, {"formula": "TlF", "space_group": "Pbcm", "share_of_atoms": 0.2, "formation_energy_eV_per_atom": -1.882, "structure_is_from": "the Materials Project"}], "energy_above_that_mixture_meV_per_atom": 63}, "structure": {"cell": {"a": 6.003, "b": 6.245, "c": 6.24, "alpha": 66.31, "beta": 89.42, "gamma": 64.98}, "sites": [["K", "1a", 0, 0, 0], ["K", "1a", 0.4433, 0.0232, 0.4697], ["Tl", "1a", 0.7383, 0.5326, 0.2168], ["As", "1a", 0.2048, 0.5211, 0.7158], ["F", "1a", 0.0808, 0.3168, 0.611], ["F", "1a", 0.1646, 0.3205, 0.0437], ["F", "1a", 0.3232, 0.6367, 0.4169], ["F", "1a", 0.3884, 0.6483, 0.8454], ["F", "1a", 0.4962, 0.2329, 0.7989], ["F", "1a", 0.8124, 0.1068, 0.3416]], "relaxed_in": "r²SCAN", "before_relaxation": {"source": "a calculated one from the Alexandria database", "space_group": "P1", "cell": {"a": 6.368, "b": 6.391, "c": 6.518, "alpha": 62.29, "beta": 89.75, "gamma": 62.25}, "sites": [["K", "1a", 0, 0, 0], ["K", "1a", 0.4855, 0.002, 0.4711], ["Tl", "1a", 0.7645, 0.478, 0.2176], ["As", "1a", 0.2667, 0.4621, 0.705], ["F", "1a", 0.1014, 0.3017, 0.6121], ["F", "1a", 0.189, 0.3033, 0.0325], ["F", "1a", 0.3717, 0.5373, 0.4], ["F", "1a", 0.5046, 0.5407, 0.8175], ["F", "1a", 0.5423, 0.1097, 0.836], ["F", "1a", 0.8823, 0.0029, 0.3868]]}}, "notes_on_the_results": {"notes": ["DFT reaches this structure both by itself and after a learned potential has taken the relaxation's first steps. No distortion of lower symmetry was looked for, except any that an order of spins or orbitals brings, so the crystal may be unstable against one.", "The crystal's relaxation moved far from the starting structure.", "Through its 5 F, Tl shares corners with 4 As. Through its 5 F, As shares corners with 4 Tl. That count leaves out K.", "Another structure of this formula, one from the Materials Project in space group Fm-3m, lies 110 meV per atom above the crystal.", "No moments survive from a start with parallel spins.", "The band gap is indirect, from Γ to the zone-boundary point k = (0.5, 0, −0.5). The least direct gap lies at the zone-boundary point k = (0, 0.5, 0). Here k is in the reciprocal axes of the conventional cell."]}, "run_times": {"relaxation_and_ground_state": ["The learned potential PET-MAD, first guess at the structure, which DFT may not use (10 atoms): 16 s on 4 vCPUs (AMD EPYC).", "Our DFT code, r²SCAN single point, 3 runs (10 atoms): from 17 s (36 k-points) to 45 s (48 k-points, spin-polarised) on 4 vCPUs (Intel Xeon), summing to 92 s.", "Our DFT code, r²SCAN single point (10 atoms, 6×6×6 k-mesh): 17 s on 16 vCPUs (Intel Xeon).", "Our DFT code, r²SCAN relaxation (10 atoms, 48 k-points, 10 steps): 15 s on 16 vCPUs (Intel Xeon).", "Our DFT code, r²SCAN relaxation, 2 runs (10 atoms): 20 s (36 k-points, 2 steps) and 39 s (3×3×3 k-mesh, 9 steps) on 4 vCPUs (Intel Xeon).", "Our DFT code, r²SCAN single point with band energies (10 atoms, 48 k-points, bands at 196 k-points): 35 s on 16 vCPUs (Intel Xeon).", "Our DFT code, r²SCAN single point with band energies, 2 runs (10 atoms, 48 k-points): 21 s (bands at 15 k-points) and 22 s (bands at 36 k-points) on 4 vCPUs (Intel Xeon).", "Our DFT code, r²SCAN+SOC single point with band energies, 2 runs (10 atoms, 36 k-points): 11 s (bands at 13 k-points) and 11 s (with a search for the band edges over many further k-points) on 16 vCPUs (Intel Xeon).", "Together these used 38 vCPU-minutes."]}}